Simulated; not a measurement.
{"series": "Ions by the loss of X from PtX, in the gas", "what_changes": "the ligand X", "about": "These values are gathered from the members' own records, and the series may have further members that aren't given here. A pair of members is compared in the methods that have both. The methods disagree on it if two put it in opposite orders, each by more than any stated margin, and it's otherwise too close to tell if one is within that margin. Signs are counted likewise. A percentage is null where the mean size is within the margin. Agreement between methods doesn't show that they're right.", "quantities": [{"quantity": "the threshold at 0 K of dissociative attachment, with the electron on what is lost, in eV", "methods_and_checks": ["A threshold is the least energy that an electron has to bring for the parts at rest, with no barrier or resonance calculated, and a negative one means that the step gives out energy. Single points in PySCF, in a triple-zeta basis with diffuse functions (quadruple zeta for CCSD(T)), on ωB97X-D3(BJ) structures, with a shared spin–orbit shift and, unless the value is vertical, zero-point energy. A member may never have been made. Each ion has the lowest form that any start reached. Other isomers weren't searched for, and may lie lower. Thresholds of attachment aren't checked against measurements."], "members": [{"member": "e⁻ + Pt(MeCp) → Pt + MeCp⁻ (X = MeCp, methylcyclopentadienyl)", "note": "The singlet of Pt lies too close to its triplet to be sure of its spin.", "ωB97M-V": 0.73, "PBE0-D3(BJ)": 1.08, "r²SCAN-D4": 1.41, "B2GP-PLYP-D3(BJ)": 1.13, "CCSD(T)": 1.05}, {"member": "e⁻ + PtH → Pt + H⁻ (X = H)", "note": "The singlet of Pt lies too close to its triplet to be sure of its spin.", "ωB97M-V": 2.67, "PBE0-D3(BJ)": 2.8, "r²SCAN-D4": 2.86, "B2GP-PLYP-D3(BJ)": 2.87, "CCSD(T)": 2.76}, {"member": "e⁻ + PtMe → Pt + CH3⁻ (X = Me)", "note": "The singlet of Pt lies too close to its triplet to be sure of its spin.", "ωB97M-V": 2.89, "PBE0-D3(BJ)": 3.04, "r²SCAN-D4": 3.1, "B2GP-PLYP-D3(BJ)": 3.03, "CCSD(T)": 2.92}, {"member": "e⁻ + PtF → Pt + F⁻ (X = F)", "note": "The singlet of Pt lies too close to its triplet to be sure of its spin.", "ωB97M-V": 0.27, "PBE0-D3(BJ)": 0.21, "r²SCAN-D4": 0.32, "B2GP-PLYP-D3(BJ)": 0.07, "CCSD(T)": 0.11}, {"member": "e⁻ + PtCl → Pt + Cl⁻ (X = Cl)", "note": "The singlet of Pt lies too close to its triplet to be sure of its spin.", "ωB97M-V": -0.18, "PBE0-D3(BJ)": -0.18, "r²SCAN-D4": -0.17, "B2GP-PLYP-D3(BJ)": -0.26, "CCSD(T)": -0.27}, {"member": "e⁻ + PtBr → Pt + Br⁻ (X = Br)", "note": "The singlet of Pt lies too close to its triplet to be sure of its spin.", "ωB97M-V": -0.34, "PBE0-D3(BJ)": -0.33, "r²SCAN-D4": -0.34, "B2GP-PLYP-D3(BJ)": -0.37, "CCSD(T)": -0.42}, {"member": "e⁻ + PtI → Pt + I⁻ (X = I)", "note": "The singlet of Pt lies too close to its triplet to be sure of its spin.", "ωB97M-V": -0.42, "PBE0-D3(BJ)": -0.38, "r²SCAN-D4": -0.4, "B2GP-PLYP-D3(BJ)": -0.37, "CCSD(T)": -0.45}, {"member": "e⁻ + Pt(OH) → Pt + OH⁻ (X = OH, hydroxo)", "note": "The singlet of Pt lies too close to its triplet to be sure of its spin.", "ωB97M-V": 1.22, "PBE0-D3(BJ)": 1.38, "r²SCAN-D4": 1.7, "B2GP-PLYP-D3(BJ)": 1.25, "CCSD(T)": 1.29}, {"member": "e⁻ + Pt(O2CH) → Pt + O2CH⁻ (X = O2CH, formato)", "note": "The singlet of Pt lies too close to its triplet to be sure of its spin.", "ωB97M-V": -0.37, "PBE0-D3(BJ)": -0.42, "r²SCAN-D4": -0.2, "B2GP-PLYP-D3(BJ)": -0.47, "CCSD(T)": -0.4}, {"member": "e⁻ + Pt(OAc) → Pt + OAc⁻ (X = OAc, acetato)", "note": "The singlet of Pt lies too close to its triplet to be sure of its spin.", "ωB97M-V": -0.16, "PBE0-D3(BJ)": -0.18, "r²SCAN-D4": 0.05, "B2GP-PLYP-D3(BJ)": -0.24, "CCSD(T)": -0.19}, {"member": "e⁻ + Pt(acac) → Pt + acac⁻ (X = acac, acetylacetonato)", "note": "The singlet of Pt lies too close to its triplet to be sure of its spin.", "ωB97M-V": 0.09, "PBE0-D3(BJ)": 0.16, "r²SCAN-D4": 0.4, "B2GP-PLYP-D3(BJ)": 0.15}], "agreement": {"margin": 0.05, "all methods": {"on_each_member's_sign": {"agree": 10, "disagree": 0, "too_close_to_tell": 1}, "on_each_pair's_order": {"agree": 49, "disagree": 3, "too_close_to_tell": 3}}, "PBE0-D3(BJ) against ωB97M-V": {"on_each_member's_sign": {"agree": 11, "disagree": 0}, "on_each_pair's_order": {"agree": 50, "disagree": 0, "too_close_to_tell": 5}, "mean_difference": 0.0709, "mean_absolute_difference_as_percent_of_the_mean_size": 11.1, "mean_absolute_difference_in_changes_between_members_as_percent_of_their_mean_size": 10.4}, "r²SCAN-D4 against ωB97M-V": {"on_each_member's_sign": {"agree": 10, "disagree": 0, "too_close_to_tell": 1}, "on_each_pair's_order": {"agree": 50, "disagree": 1, "too_close_to_tell": 4}, "mean_difference": 0.212, "mean_absolute_difference_as_percent_of_the_mean_size": 24.9, "mean_absolute_difference_in_changes_between_members_as_percent_of_their_mean_size": 18.3}, "B2GP-PLYP-D3(BJ) against ωB97M-V": {"on_each_member's_sign": {"agree": 11, "disagree": 0}, "on_each_pair's_order": {"agree": 50, "disagree": 1, "too_close_to_tell": 4}, "mean_difference": 0.0355, "mean_absolute_difference_as_percent_of_the_mean_size": 14.7, "mean_absolute_difference_in_changes_between_members_as_percent_of_their_mean_size": 14.6}, "CCSD(T) against ωB97M-V": {"on_each_member's_sign": {"agree": 10, "disagree": 0}, "on_each_pair's_order": {"agree": 41, "disagree": 0, "too_close_to_tell": 4}, "mean_difference": 0.009, "mean_absolute_difference_as_percent_of_the_mean_size": 10.1, "mean_absolute_difference_in_changes_between_members_as_percent_of_their_mean_size": 10.5}}}, {"quantity": "the threshold at 0 K of dissociative ionisation, in eV", "methods_and_checks": ["A threshold is the least energy that an electron has to bring for the parts at rest, with no barrier or resonance calculated, and a negative one means that the step gives out energy. Single points in PySCF, in a triple-zeta basis with diffuse functions (quadruple zeta for CCSD(T)), on ωB97X-D3(BJ) structures, with a shared spin–orbit shift and, unless the value is vertical, zero-point energy. A member may never have been made. Each ion has the lowest form that any start reached. Other isomers weren't searched for, and may lie lower. The check that follows covers only the members that are marked as within it. On 16 measured thresholds of dissociative ionisation (of halomethanes, three hydrides and three carbonyls), ωB97M-V is off by a mean of 0.25 eV (2.1%), which passes the limit of 3% that was set beforehand, as do its trends."], "members": [{"member": "e⁻ + Pt(MeCp) → Pt⁺ + MeCp + 2 e⁻ (X = MeCp, methylcyclopentadienyl)", "note": "ωB97M-V is 0.56 eV from CCSD(T) for this value, so the main value is unsure. CCSD(T) is unsure, since its triples move it by 0.61 eV for this value.", "ωB97M-V": 11.0, "PBE0-D3(BJ)": 11.61, "r²SCAN-D4": 12.09, "B2GP-PLYP-D3(BJ)": 11.71, "CCSD(T)": 11.56}, {"member": "e⁻ + PtH → Pt⁺ + H + 2 e⁻ (X = H)", "ωB97M-V": 12.09, "PBE0-D3(BJ)": 12.37, "r²SCAN-D4": 12.72, "B2GP-PLYP-D3(BJ)": 12.3, "CCSD(T)": 12.34}, {"member": "e⁻ + PtMe → Pt⁺ + CH3 + 2 e⁻ (X = Me)", "ωB97M-V": 11.61, "PBE0-D3(BJ)": 11.95, "r²SCAN-D4": 12.15, "B2GP-PLYP-D3(BJ)": 11.9, "CCSD(T)": 11.83}, {"member": "e⁻ + PtF → Pt⁺ + F + 2 e⁻ (X = F)", "note": "The spin–orbit shift, which is only rough for a transition metal's ions, is 0.15 eV for this value.", "ωB97M-V": 12.27, "PBE0-D3(BJ)": 12.42, "r²SCAN-D4": 12.79, "B2GP-PLYP-D3(BJ)": 12.34, "CCSD(T)": 12.31}, {"member": "e⁻ + PtCl → Pt⁺ + Cl + 2 e⁻ (X = Cl)", "ωB97M-V": 12.07, "PBE0-D3(BJ)": 12.33, "r²SCAN-D4": 12.58, "B2GP-PLYP-D3(BJ)": 12.17, "CCSD(T)": 12.11}, {"member": "e⁻ + PtBr → Pt⁺ + Br + 2 e⁻ (X = Br)", "note": "The spin–orbit shift, which is only rough for a transition metal's ions, is 0.19 eV for this value.", "ωB97M-V": 11.56, "PBE0-D3(BJ)": 11.92, "r²SCAN-D4": 12.17, "B2GP-PLYP-D3(BJ)": 11.78, "CCSD(T)": 11.7}, {"member": "e⁻ + PtI → Pt⁺ + I + 2 e⁻ (X = I)", "note": "The spin–orbit shift, which is only rough for a transition metal's ions, is 0.32 eV for this value.", "ωB97M-V": 11.17, "PBE0-D3(BJ)": 11.57, "r²SCAN-D4": 11.79, "B2GP-PLYP-D3(BJ)": 11.46, "CCSD(T)": 11.35}, {"member": "e⁻ + Pt(OH) → Pt⁺ + OH + 2 e⁻ (X = OH, hydroxo)", "ωB97M-V": 11.59, "PBE0-D3(BJ)": 11.95, "r²SCAN-D4": 12.5, "B2GP-PLYP-D3(BJ)": 11.91, "CCSD(T)": 11.93}, {"member": "e⁻ + Pt(O2CH) → Pt⁺ + O2CH + 2 e⁻ (X = O2CH, formato)", "note": "The spin–orbit shift, which is only rough for a transition metal's ions, is 0.31 eV for this value.", "ωB97M-V": 11.79, "PBE0-D3(BJ)": 11.9, "r²SCAN-D4": 12.19, "B2GP-PLYP-D3(BJ)": 12.06, "CCSD(T)": 12.04}, {"member": "e⁻ + Pt(OAc) → Pt⁺ + OAc + 2 e⁻ (X = OAc, acetato)", "note": "The spin–orbit shift, which is only rough for a transition metal's ions, is 0.31 eV for this value.", "ωB97M-V": 11.73, "PBE0-D3(BJ)": 11.82, "r²SCAN-D4": 12.1, "B2GP-PLYP-D3(BJ)": 11.84, "CCSD(T)": 11.92}, {"member": "e⁻ + Pt(acac) → Pt⁺ + acac + 2 e⁻ (X = acac, acetylacetonato)", "note": "ωB97M-V lies 0.37 eV outside the other functionals' range for this value, so the main value is unsure. In smaller compounds of transition metals where it did so, CCSD(T) usually lay towards the others. The spin–orbit shift, which is only rough for a transition metal's ions, is 0.32 eV for this value.", "ωB97M-V": 11.47, "PBE0-D3(BJ)": 11.84, "r²SCAN-D4": 12.3, "B2GP-PLYP-D3(BJ)": 11.89}], "agreement": {"margin": 0.05, "all methods": {"on_each_member's_sign": {"agree": 11, "disagree": 0}, "on_each_pair's_order": {"agree": 37, "disagree": 9, "too_close_to_tell": 9}}, "PBE0-D3(BJ) against ωB97M-V": {"on_each_member's_sign": {"agree": 11, "disagree": 0}, "on_each_pair's_order": {"agree": 42, "disagree": 3, "too_close_to_tell": 10}, "mean_difference": 0.303, "mean_absolute_difference_as_percent_of_the_mean_size": 2.6, "mean_absolute_difference_in_changes_between_members_as_percent_of_their_mean_size": 37.8}, "r²SCAN-D4 against ωB97M-V": {"on_each_member's_sign": {"agree": 11, "disagree": 0}, "on_each_pair's_order": {"agree": 39, "disagree": 8, "too_close_to_tell": 8}, "mean_difference": 0.639, "mean_absolute_difference_as_percent_of_the_mean_size": 5.5, "mean_absolute_difference_in_changes_between_members_as_percent_of_their_mean_size": 55.5}, "B2GP-PLYP-D3(BJ) against ωB97M-V": {"on_each_member's_sign": {"agree": 11, "disagree": 0}, "on_each_pair's_order": {"agree": 43, "disagree": 4, "too_close_to_tell": 8}, "mean_difference": 0.274, "mean_absolute_difference_as_percent_of_the_mean_size": 2.3, "mean_absolute_difference_in_changes_between_members_as_percent_of_their_mean_size": 43.0}, "CCSD(T) against ωB97M-V": {"on_each_member's_sign": {"agree": 10, "disagree": 0}, "on_each_pair's_order": {"agree": 38, "disagree": 1, "too_close_to_tell": 6}, "mean_difference": 0.221, "mean_absolute_difference_as_percent_of_the_mean_size": 1.9, "mean_absolute_difference_in_changes_between_members_as_percent_of_their_mean_size": 35.8}}}, {"quantity": "the threshold at 0 K of dissociative attachment, with the electron on what remains, in eV", "methods_and_checks": ["A threshold is the least energy that an electron has to bring for the parts at rest, with no barrier or resonance calculated, and a negative one means that the step gives out energy. Single points in PySCF, in a triple-zeta basis with diffuse functions (quadruple zeta for CCSD(T)), on ωB97X-D3(BJ) structures, with a shared spin–orbit shift and, unless the value is vertical, zero-point energy. A member may never have been made. Each ion has the lowest form that any start reached. Other isomers weren't searched for, and may lie lower. Thresholds of attachment aren't checked against measurements."], "members": [{"member": "e⁻ + Pt(MeCp) → Pt⁻ + MeCp (X = MeCp, methylcyclopentadienyl)", "ωB97M-V": 0.6, "PBE0-D3(BJ)": 0.73, "r²SCAN-D4": 0.83, "B2GP-PLYP-D3(BJ)": 0.81, "CCSD(T)": 0.58}, {"member": "e⁻ + PtH → Pt⁻ + H (X = H)", "ωB97M-V": 1.69, "PBE0-D3(BJ)": 1.49, "r²SCAN-D4": 1.45, "B2GP-PLYP-D3(BJ)": 1.4, "CCSD(T)": 1.35}, {"member": "e⁻ + PtMe → Pt⁻ + CH3 (X = Me)", "note": "ωB97M-V is 0.36 eV from CCSD(T) for this value, so the main value is unsure.", "ωB97M-V": 1.2, "PBE0-D3(BJ)": 1.07, "r²SCAN-D4": 0.89, "B2GP-PLYP-D3(BJ)": 1.01, "CCSD(T)": 0.85}, {"member": "e⁻ + PtF → Pt⁻ + F (X = F)", "note": "ωB97M-V is 0.54 eV from CCSD(T) for this value, so the main value is unsure.", "ωB97M-V": 1.87, "PBE0-D3(BJ)": 1.53, "r²SCAN-D4": 1.53, "B2GP-PLYP-D3(BJ)": 1.45, "CCSD(T)": 1.33}, {"member": "e⁻ + PtCl → Pt⁻ + Cl (X = Cl)", "note": "ωB97M-V is 0.54 eV from CCSD(T) for this value, so the main value is unsure.", "ωB97M-V": 1.67, "PBE0-D3(BJ)": 1.44, "r²SCAN-D4": 1.32, "B2GP-PLYP-D3(BJ)": 1.28, "CCSD(T)": 1.13}, {"member": "e⁻ + PtBr → Pt⁻ + Br (X = Br)", "note": "ωB97M-V is 0.44 eV from CCSD(T) for this value, so the main value is unsure. The spin–orbit shift, which is only rough for a transition metal's ions, is 0.13 eV for this value.", "ωB97M-V": 1.15, "PBE0-D3(BJ)": 1.03, "r²SCAN-D4": 0.91, "B2GP-PLYP-D3(BJ)": 0.89, "CCSD(T)": 0.71}, {"member": "e⁻ + PtI → Pt⁻ + I (X = I)", "note": "ωB97M-V is 0.40 eV from CCSD(T) for this value, so the main value is unsure. The spin–orbit shift, which is only rough for a transition metal's ions, is 0.25 eV for this value.", "ωB97M-V": 0.77, "PBE0-D3(BJ)": 0.69, "r²SCAN-D4": 0.52, "B2GP-PLYP-D3(BJ)": 0.57, "CCSD(T)": 0.37}, {"member": "e⁻ + Pt(OH) → Pt⁻ + OH (X = OH, hydroxo)", "ωB97M-V": 1.19, "PBE0-D3(BJ)": 1.06, "r²SCAN-D4": 1.23, "B2GP-PLYP-D3(BJ)": 1.01, "CCSD(T)": 0.95}, {"member": "e⁻ + Pt(O2CH) → Pt⁻ + O2CH (X = O2CH, formato)", "ωB97M-V": 1.38, "PBE0-D3(BJ)": 1.02, "r²SCAN-D4": 0.93, "B2GP-PLYP-D3(BJ)": 1.17, "CCSD(T)": 1.05}, {"member": "e⁻ + Pt(OAc) → Pt⁻ + OAc (X = OAc, acetato)", "note": "ωB97M-V is 0.40 eV from CCSD(T) for this value, so the main value is unsure.", "ωB97M-V": 1.33, "PBE0-D3(BJ)": 0.94, "r²SCAN-D4": 0.83, "B2GP-PLYP-D3(BJ)": 0.95, "CCSD(T)": 0.93}, {"member": "e⁻ + Pt(acac) → Pt⁻ + acac (X = acac, acetylacetonato)", "ωB97M-V": 1.06, "PBE0-D3(BJ)": 0.95, "r²SCAN-D4": 1.03, "B2GP-PLYP-D3(BJ)": 0.99}], "agreement": {"margin": 0.05, "all methods": {"on_each_member's_sign": {"agree": 11, "disagree": 0}, "on_each_pair's_order": {"agree": 36, "disagree": 9, "too_close_to_tell": 10}}, "PBE0-D3(BJ) against ωB97M-V": {"on_each_member's_sign": {"agree": 11, "disagree": 0}, "on_each_pair's_order": {"agree": 41, "disagree": 3, "too_close_to_tell": 11}, "mean_difference": -0.178, "mean_absolute_difference_as_percent_of_the_mean_size": 16.0, "mean_absolute_difference_in_changes_between_members_as_percent_of_their_mean_size": 37.7}, "r²SCAN-D4 against ωB97M-V": {"on_each_member's_sign": {"agree": 11, "disagree": 0}, "on_each_pair's_order": {"agree": 38, "disagree": 9, "too_close_to_tell": 8}, "mean_difference": -0.222, "mean_absolute_difference_as_percent_of_the_mean_size": 21.4, "mean_absolute_difference_in_changes_between_members_as_percent_of_their_mean_size": 54.9}, "B2GP-PLYP-D3(BJ) against ωB97M-V": {"on_each_member's_sign": {"agree": 11, "disagree": 0}, "on_each_pair's_order": {"agree": 42, "disagree": 4, "too_close_to_tell": 9}, "mean_difference": -0.216, "mean_absolute_difference_as_percent_of_the_mean_size": 20.1, "mean_absolute_difference_in_changes_between_members_as_percent_of_their_mean_size": 42.5}, "CCSD(T) against ωB97M-V": {"on_each_member's_sign": {"agree": 10, "disagree": 0}, "on_each_pair's_order": {"agree": 37, "disagree": 1, "too_close_to_tell": 7}, "mean_difference": -0.36, "mean_absolute_difference_as_percent_of_the_mean_size": 28.0, "mean_absolute_difference_in_changes_between_members_as_percent_of_their_mean_size": 35.7}}}]}